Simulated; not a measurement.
{"film": "amorphous Ga–Sn oxide (Ga:Sn = 1:1)", "defect": "one added H", "series": "Added H atoms in amorphous Ga–Sn oxide (Ga:Sn = 1:1), from site to site", "method": "Plane-wave PAW DFT in our DFT code, at the one k-point (¼, ¼, ¼) and at the film's own fixed lattice. r²SCAN found the structures, with the middle of a smooth cutoff at 330 eV in the searches and then at 540 eV. HSE06, DD-PBE0 and HISS are single points at those structures, at 510 eV. DD-PBE0 has 1/ε∞ = 0.279 of exact exchange, by the film's calculated ε∞, and HISS is a double range-separated hybrid. An even number of electrons was relaxed without spin, and then tested for a lower magnetic state in r²SCAN, but in the hybrids only at saddles with a narrow gap. \"HSE06, relaxed\" is no single point, but has each structure converged again in HSE06. At each charge DFT relaxed starting structures about the site, and for a full shell that stayed there a learned potential proposed more. The lowest form at the site was taken, which needn't be the lowest in the cell. Where hops were searched, it then settled, step by step, into any lower minimum that it reaches with its electrons kept, either over less than 0.2 eV or, if that minimum is no hop away, by a way no higher than its lowest hop. Values are for the settled form unless they say otherwise. H was searched throughout one sphere, of radius 3.5 Å about an O, so its forms lie at different places. At +1 it's a hydroxyl. At −1 it was searched as H⁻ on metal, and separately as a hydroxyl beside two electrons that metals trap within 4.2 Å of the H, and a level takes the lower of those in each method unless it says otherwise. That second search mostly began by drawing two metals together as the O between them made way, or by making room for a lone pair on any Sn, Sb or Ge. It had no learned potential, hops or settling, so how fast its form arises is unknown, and charge 0 wasn't started from it. A formation energy has the Fermi level at the conduction edge, counts O from ½O₂ and H from ½H₂ at rest, and has Kumagai and Oba's correction for a charge's images. A level (q/q′) is the Fermi level at which those charges tie. Levels are counted from the same method's conduction edge in the perfect cell, with its atoms at rest, so a negative one is in the gap and a positive one in the band. That edge is at Γ, from a 2×2×2 mesh. Electrons that spread over more than a quarter of the atoms are the band's, and give no value. Atoms' shares and charges, lengths and harmonic wavenumbers are r²SCAN's. A free energy adds the ideal gas and three modes for each atom that comes or goes, and no other change in the film's vibrations or edges. To see whether the glass itself had relaxed, each full shell's form was undone, with any missing O put back in the best of up to 25 holes. A form one hop away wasn't, and may include such a gain. It's the end of one of the lowest few hops, and others may end lower. A metal counts as bonded to O and to H within 2.35 and 2.2 Å for Ga and 2.6 and 2.35 Å for Sn. A bond to O is broken or made if it passes that by 0.15 Å on both sides. Coordinates are in Å from the O, the vacant site, the H or the middle of two H.", "film's_making": "The film is modelled by 6 cubic and periodic cells of 154 atoms, with no surface and no hydrogen of their own. They're fully oxidised (Ga at +3, Sn at +4), so no cation dopes them, and they have no carriers. A learned potential cooled each from a melt, at 30 K/ps from 1,900 to 700 K, at no pressure. Its cations began mixed at random, and cells so small can't show whether they would separate. r²SCAN relaxed the cells to zero pressure, though a cube keeps a shear stress, mostly of 1 to 2 GPa, and aged them: it put a vacancy (neutral, and +2) or a proton at each O, or a hydride beside each metal atom, relaxed, undid that and relaxed again, and kept forms that were over 0.04 eV lower with no O–O or metal–metal bond. A wider search can still find lower ones. A sputtered or ALD film isn't made so, and its structure may differ.", "known_errors": "A random sample of defects was repeated, across some tens of amorphous oxides of In or Sn with various other cations. At the same structures, 34 r²SCAN levels differed in VASP by 0.03 eV, and 70 formation energies by 0.05 (root mean squares; 2 and 4% of the gap). From each method's conduction edge, 136 levels lay on average 0.53 eV higher in r²SCAN than in the RPA with G₀W₀'s edge, and 0.38 higher in HSE06 (20 and 14% of G₀W₀'s gap). DD-PBE0's and HISS's differed from the RPA's by 2 and 4% of it (root mean squares), though their gaps are 19 and 23% wider. None of those was a one-electron level, or that of a hydroxyl's own search. At 16 sites in ten oxides with other cations than In, Ga and Zn, about 50% more starts were added to r²SCAN's search for a hydroxyl at −1. Fourteen kept their energy within 0.05 eV. One came out 0.09 eV higher, and one 0.74 lower, which lowers its level by about a third of r²SCAN's gap. The following tests are of the same methods in amorphous In–Ga–Zn oxides. At 34 sites r²SCAN's search was repeated with twice the effort and another seed. Of their 60 forms, 49 kept their energy within 0.05 eV. Seven came out lower, by up to 0.4 eV (about 30% of r²SCAN's gap), and four higher, by up to 0.75. Forms in five compositions were relaxed again in cells eight times as large, in r²SCAN at the lower cutoff and with no new search. Some bare vacancies then gave their electrons to the band, and fell by 0.4 to 1.5 eV (30% of r²SCAN's gap or more), so the small cell can hold forms that a film wouldn't. They were all three neutral ones whose filled level lay within 0.3 eV of the conduction edge, three of 13 from there to 0.7, and seven of nine at +1 within 0.6, but none of 13 deeper forms. With electrons kept at the defect, 39 levels moved by 0.05 eV (root mean square; 4% of that gap), and 81 formation energies by 0.06, but 20 others, in which more than five atoms move over 0.5 Å, by 0.18 (15%). Those tests were made before the hydroxyl was searched at −1. With about twice the starts its energy stayed within 0.05 eV at 17 of 24 sites, fell at six, by up to 0.3 eV (about 25% of r²SCAN's gap), and rose at one, by 0.4. A site then also starts from the whole cell's other minima, which lowered about one in eight, by a median of 0.3 eV and up to 1.2. Others may be missed by as much. In cells eight times as large, 20 forms with two electrons trapped beside one H were relaxed again too. Five of the nine whose filled level lay over r²SCAN's conduction edge or within 0.3 eV of it gave them to the band, but none of 11 deeper ones. With their electrons kept, their levels moved by 0.05 eV (root mean square; 3% of r²SCAN's gap). With the hydroxyl, 13 r²SCAN levels differed in VASP by 0.02 eV (2% of the gap), and 11 lay on average 0.57 eV over the RPA's, HSE06's 0.36 over, DD-PBE0's 0.04 under and HISS's 0.06 over (19, 12, 1 and 2% of G₀W₀'s gap). The correction for images puts its whole charge at the H, which by a model of two point charges lowers its level by about 0.02 eV.", "lab_check": "Nothing that this method gives for defects in this film has been checked against measurements. Against six measured amorphous oxides with Sn or Mg, HSE06's gaps were on average 31% too narrow, and HISS's and DD-PBE0's 12 and 15% off (root mean squares). What follows is of the same method in oxides of In, Ga and Zn alone. We found no measured thermodynamic level or formation energy of this defect in an amorphous film, so those and their trends with composition are unchecked. r²SCAN and HSE06 make H a shallow donor in crystalline ZnO, In₂O₃ and β-Ga₂O₃, as H or muonium is observed to be, while DD-PBE0 and HISS put its (+1/−1) level 0.3 eV under β-Ga₂O₃'s conduction edge. In dense amorphous InGaZnO₄ each method makes the lowest H⁺ stabler than the lowest H⁻ up to the conduction edge, in all eight cells, and in HSE06 no neutral atom was stable at any of 58 sites, as measured carriers and muons imply. A hydroxyl beside two trapped electrons, which was searched after that check, is stabler than the cell's lowest H⁺ at the edge in one of them in DD-PBE0 and HISS, and in none in r²SCAN or HSE06. With no bar set, H⁻'s filled level there (at the 50 or so sites where it stood out from the valence band) was on average 27% shallower in HSE06 than a measured state that grows with H but may be OH's, and 3 to 6% deeper in HISS and DD-PBE0. Five of hydrogen's harmonic wavenumbers in crystalline ZnO and In₂O₃ were 5.3% from measured ones in r²SCAN (root mean square, with the stretches' anharmonicity taken out), which just misses our bar of 5%. HSE06's gap of amorphous InGaZnO₄ is 21% under measured ones, and DD-PBE0's and HISS's are 8 to 9% over.", "cell": {"atoms": "Ga28 Sn28 O98", "side_Å": 12.4, "film's_density_g/cm³": 5.95}, "site": "cell 1, site 69, an O that was chosen at random, apart from its cell's others", "cell's_gap_eV": {"r²SCAN": 1.47, "HSE06": 2.53, "DD-PBE0": 3.52, "HISS": 3.53, "HSE06, relaxed": 2.62}, "calculated_static_permittivity_in_the_correction": 12.2, "charges": [{"charge": "+1", "starting_structures": "61, of which 13 went to another place or bonding", "hydrogen_is": "a hydroxyl", "hydrogen": [{"nearest_O_Å": 0.997, "next_O_Å": 1.68, "between_those_O_Å": 2.62, "nearest_O's_metals": "Sn at 2.09 Å (6 O), Sn at 2.17 Å (6 O), Ga at 2.25 Å (5 O)", "Bader_charge_e": 0.64}], "from_the_chosen_site_Å": 3.21, "film's_change": {"furthest_move": "O by 0.18 Å"}, "atoms_within_3.5_Å_xyz": "H 0.00 0.00 0.00; O -0.65 -0.14 -0.74; O 1.16 0.79 0.91; O 1.36 -1.81 -0.16; O -1.81 -0.09 1.58; Ga 0.51 2.45 0.04; Sn -2.36 1.01 -0.37; Sn -0.19 -2.13 -1.50; O 0.71 1.95 -1.78; Ga -0.32 0.85 -2.74; Sn 2.86 -0.36 0.31; O -1.35 2.77 -0.44; O 0.18 -1.92 2.49; O -1.40 -2.91 0.05; O 2.80 0.23 -1.64; O 0.28 -0.88 -3.18; Sn 1.10 1.59 2.78; O -0.04 2.92 1.81; Sn -1.87 -2.11 2.03", "H's_wavenumbers_cm⁻¹": [3093, 1232, 924], "formation_energy_eV": {"r²SCAN": -0.83, "HSE06": -0.68, "DD-PBE0": -0.27, "HISS": -0.37, "HSE06, relaxed": -0.62}, "of_which_the_images'_correction_in_r²SCAN_eV": 0.12, "to_add_for_a_free_energy_eV": {"for its H, against 0.05 bar of H₂": {"100 °C": 0.44, "250 °C": 0.57}}}, {"charge": "0", "searched_without": "any start from the hydroxyl beside trapped electrons, which with one electron may be a form too, and the lowest", "starting_structures": "2, of which 2 gave electrons to the conduction band", "no_form": "r²SCAN found none here, and the hybrids weren't tried."}, {"charge": "−1", "searched_as": "H⁻ on metal", "starting_structures": "45, of which 6 went to another place or bonding and 20 gave electrons to the conduction band", "hydrogen_is": "H on metal", "hydrogen": [{"nearest_O_Å": 2.285, "its_metals": "Sn at 1.68 Å (5 O)", "Bader_charge_e": -0.29}], "from_the_chosen_site_Å": 3.22, "film's_change": {"furthest_move": "O by 1.15 Å", "move_over_0.5_Å": "1 O", "bonds_broken": "1 Sn–O"}, "atoms_within_3.5_Å_xyz": "H 0.00 0.00 0.00; Sn 1.02 -0.04 -1.33; O 1.00 1.46 1.44; O -1.88 -1.64 -0.03; Ga -0.16 0.49 2.47; O -0.78 -0.62 -2.43; O 0.04 -1.33 2.28; O 1.48 -2.12 -0.87; O 1.09 2.07 -1.57; O -2.31 1.40 -0.84; Sn 0.80 3.00 0.22; O -1.95 0.93 2.28; Ga -3.11 -0.25 -0.44; O 3.07 0.18 -0.77; O 2.62 -0.74 1.72; Ga -1.23 -2.63 1.45; Ga -1.78 -2.10 -1.94", "H's_wavenumbers_cm⁻¹": [2036, 755, 597], "highest_filled_Kohn–Sham_level_with_over_8%_on_H,_where_near_or_over_the_valence_edge_eV": {"r²SCAN": -1.41, "HSE06": -2.28, "DD-PBE0": -3.26, "HISS": -3.19, "HSE06, relaxed": -2.34}, "formation_energy_eV": {"r²SCAN": 1.39, "HSE06": 1.16, "DD-PBE0": 0.71, "HISS": 0.65, "HSE06, relaxed": 1.1}, "of_which_the_images'_correction_in_r²SCAN_eV": 0.13, "a_lower_form_one_hop_away": {"hop": "from H on metal to a hydroxyl", "barrier_in_r²SCAN_eV": 0.22, "formation_energy_eV": {"r²SCAN": 0.13, "HSE06": 0.18, "DD-PBE0": -0.16, "HISS": 0.17, "HSE06, relaxed": 0.05}}, "to_add_for_a_free_energy_eV": {"for its H, against 0.05 bar of H₂": {"100 °C": 0.32, "250 °C": 0.44}}}, {"charge": "−1", "searched_as": "a hydroxyl beside two trapped electrons", "starting_structures": "127, of which 33 went to another place or bonding, 7 trapped their charge elsewhere in the film and 55 gave electrons to the conduction band. The structure given was relaxed from a minimum of another search in this cell", "hydrogen_is": "a hydroxyl", "hydrogen": [{"nearest_O_Å": 1.002, "next_O_Å": 1.61, "between_those_O_Å": 2.6, "nearest_O's_metals": "Ga at 1.99 Å (5 O), Sn at 2.04 Å (6 O)", "Bader_charge_e": 0.65}], "trapped_electrons": {"of_the_highest_filled_level": "Sn with 3 O has 34% (and gains 0.97 e)"}, "from_the_chosen_site_Å": 3.33, "film's_change": {"furthest_move": "Sn by 1.48 Å", "move_over_0.5_Å": "1 Sn", "bonds_broken": "1 Ga–O and 2 Sn–O"}, "atoms_within_3.5_Å_xyz": "H 0.00 0.00 0.00; O 0.36 -0.08 -0.93; O -0.55 -0.14 1.51; O -2.42 -0.23 -0.47; O 2.23 0.92 0.88; Sn 0.89 -1.98 -1.49; Ga 1.38 2.40 -0.08; O -0.35 -2.83 0.02; Ga 0.62 0.88 -2.66; Sn -0.80 -2.04 1.99; O 2.45 -1.75 -0.15; O -0.33 2.96 -0.70; Sn -2.23 1.85 -1.20; O 1.75 2.04 -1.91; O -1.22 0.97 -2.91; Sn -2.27 -2.15 -1.07; O -2.49 1.63 1.46; O -0.87 -2.15 -2.48; Sn -1.20 0.95 3.07; O 1.27 -1.93 2.54; O 0.81 2.92 1.70", "H's_wavenumbers_cm⁻¹": [2932, 1227, 698], "trapped_electrons'_Kohn–Sham_level_eV": {"r²SCAN": -0.15, "HSE06": -0.7, "DD-PBE0": -1.55, "HISS": -1.18, "HSE06, relaxed": -0.88}, "formation_energy_eV": {"r²SCAN": 0.09, "HSE06": -0.16, "DD-PBE0": -0.55, "HISS": -0.41, "HSE06, relaxed": -0.23}, "of_which_the_images'_correction_in_r²SCAN_eV": 0.14, "to_add_for_a_free_energy_eV": {"for its H, against 0.05 bar of H₂": {"100 °C": 0.42}}, "relaxed_at_+1,_in_r²SCAN_at_the_lower_cutoff": {"over_the_form_given_at_+1_eV": 0.86, "film's_furthest_atom_from_its_first_place_Å": 1.39}}], "level_(+1/−1)_from_the_conduction_edge_eV": {"r²SCAN": 0.46, "HSE06": 0.26, "DD-PBE0": -0.14, "HISS": -0.02, "HSE06, relaxed": 0.2}, "that_level_with_each_form_at_−1_eV": {"searched as H⁻ on metal": {"r²SCAN": 1.11, "HSE06": 0.92, "DD-PBE0": 0.49, "HISS": 0.51, "HSE06, relaxed": 0.86}, "searched as a hydroxyl beside two trapped electrons": {"r²SCAN": 0.46, "HSE06": 0.26, "DD-PBE0": -0.14, "HISS": -0.02, "HSE06, relaxed": 0.2}}, "that_level_with_the_lower_forms_one_hop_away_eV": {"r²SCAN": 0.46, "HSE06": 0.26, "DD-PBE0": -0.14, "HISS": -0.02, "HSE06, relaxed": 0.2}, "stable_charge_at_the_conduction_edge,_before_any_hop": {"r²SCAN": "+1", "HSE06": "+1", "DD-PBE0": "−1", "HISS": "−1", "HSE06, relaxed": "+1"}, "those_methods_agree_on_it": false, "notes": ["In the second form at −1, in r²SCAN, the highest filled level lies over the conduction edge or within 0.3 eV of it, so in a larger cell the band may take its electrons."], "note_on_the_runs": "A run of rough relaxations has up to four, with the time of all and the steps of the longest.", "run_times": ["rough r²SCAN relaxations of a search, in our DFT code, 68 runs (154 to 155 atoms): 50 to 2,323 s each on 4 vCPUs (AMD EPYC, AMD EPYC 9755, Intel Xeon).", "relaxations with a learned potential, and not DFT, 2 runs (155 atoms): 5 to 6 s each on one shared H100.", "r²SCAN relaxation and single point, in our DFT code, 4 runs (154 to 155 atoms): 116 to 499 s each on 8 vCPUs (AMD EPYC, AMD EPYC 9755, Intel Xeon).", "single points in HSE06, DD-PBE0, HISS, with the search for lower states, in our DFT code, 3 runs (154 to 155 atoms): 794 to 1,729 s each on 16 vCPUs (AMD EPYC, Intel Xeon).", "HSE06 relaxation and single point, in our DFT code, 3 runs (154 to 155 atoms): 313 to 583 s each on 16 vCPUs (AMD EPYC).", "r²SCAN force constants by finite differences, in our DFT code, 3 runs (155 atoms): 141 to 462 s each on 8 vCPUs (AMD EPYC, AMD EPYC 9755).", "the molecule H₂ in each method, in our DFT code (2 atoms): 52 s on one H200.", "single points in HSE06, DD-PBE0, HISS, with the search for lower states, in our DFT code (155 atoms): 35 s on one H100.", "HSE06 relaxation and single point, in our DFT code (155 atoms): 22 s on one H100.", "single points in r²SCAN, HSE06, DD-PBE0, HISS, with the search for lower states, in our DFT code (154 atoms): 1,851 s on 32 vCPUs (AMD EPYC).", "single points in HSE06, with the search for lower states, in our DFT code (154 atoms): 43 s on one H100."]}